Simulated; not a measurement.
{"formula": "Pb2V5O12", "space_group": "P2/c", "property": "orbital make-up of the electronic states", "method": {"name": "r²SCAN+U (U = 1 eV on V), with Löwdin's projections of the states", "program": "our DFT code", "known_error": "In our tests on eleven compounds of Cr to Ni, VASP's U, which acts on other orbitals than our DFT code's, gave the d states 1 to 9 points more of the valence edge, in one made the lowest empty state another band's, and moved the d states' centre up by up to 0.4 eV and the anion's p down by up to 0.6 in the five where those were compared, while another choice of orbitals often changes a share by 10 to 60% of itself."}, "notes": ["Our DFT code projects the states on free atoms' orbitals, made orthogonal by Löwdin's method, and our own script averages over energy, so counts and shares are approximate.", "A shell's centre is the mean energy of the middle 80% of its filled states, over all its element's atoms, and its marks are the means around their 10% and 90% points. Its count includes its share of the bonds, so a formally empty shell has one too.", "What a shell has below the lowest energy that is counted, as in the 2s bands of N, O and F, is left out, so its count can be short.", "Energies are from the valence-band top, and states are counted down to −12 eV, or −17 for Pb 6s. A shell may have gaps between its marks, so its centre is a mean and needn't be a level. Weight in a distant band can pull a mark far out, and the centre too.", "The U lowers the filled states of the shell that it acts on and raises the empty ones, so these figures depend on its size.", "The shares of the highest filled and the lowest empty state are means over any states that are degenerate with them. Those within 0.3 eV can differ, since a flatter band nearby can outweigh that state.", "The rest of the states lies in shells that aren't named, such as most elements' outer s, or in no orbital, as between the atoms. Most metals' empty p shells aren't projected on, so their neighbours' counts and shares take in part of that weight.", "These states are calculated without spin–orbit coupling, which would split Pb 6p.", "The remaining notes are on the crystal's structure and ground state.", "r²SCAN+U can choose the wrong magnetic order, or give one to a crystal that really has none.", "A U can give moments to a compound with one d electron that really has none, as it does the metal SrVO₃, and VO₂, whose ions really pair."], "caution": "The crystal's structure or ground state is in some doubt; see the notes after the results.", "structure": {"cell": {"a": 8.35, "b": 5.155, "c": 11.879, "beta": 98.62}, "sites": [["Pb", "4g", 0.2801, 0.349, 0.1782], ["V", "2e", 0, 0.8859, 0.25], ["V", "4g", 0.1514, 0.1243, 0.4738], ["V", "4g", 0.4359, 0.1116, 0.8834], ["O", "2e", 0, 0.5723, 0.25], ["O", "2f", 0.5, 0.0515, 0.25], ["O", "4g", 0.0623, 0.0179, 0.1062], ["O", "4g", 0.1691, 0.4352, 0.4866], ["O", "4g", 0.2125, 0.0088, 0.3294], ["O", "4g", 0.3636, 0.0317, 0.0304], ["O", "4g", 0.4538, 0.424, 0.8664]], "relaxed_in": "r²SCAN+U (U = 1 eV on V)", "starting_structure": "a measured one from the Crystallography Open Database"}, "values": {"filled_shells": {"Pb 6s": {"electrons_per_atom": 1.9, "centre_eV": -6.39, "lower_mark_eV": -8.3, "upper_mark_eV": -1.9}, "Pb 6p": {"electrons_per_atom": 0.8, "centre_eV": -4.78, "lower_mark_eV": -5.9, "upper_mark_eV": -2.1}, "V 3d": {"electrons_per_atom": 3.0, "centre_eV": -3.57, "lower_mark_eV": -5.9, "upper_mark_eV": -0.3}, "O 2p": {"electrons_per_atom": 4.8, "centre_eV": -4.14, "lower_mark_eV": -5.9, "upper_mark_eV": -2.6}}, "shares_within_0.3_eV_of_the_valence_band_top_percent": {"V 3d": 74, "O 2p": 20, "Pb 6p": 3, "Pb 6s": 1, "the rest": 2}, "shares_within_0.3_eV_of_the_conduction_band_bottom_percent": {"V 3d": 73, "O 2p": 17, "Pb 6p": 6, "the rest": 4}, "shares_of_the_highest_filled_state_percent": {"V 3d": 71, "O 2p": 23, "Pb 6p": 3, "Pb 6s": 2, "the rest": 2}, "shares_of_the_lowest_empty_state_percent": {"V 3d": 73, "O 2p": 17, "Pb 6p": 7, "the rest": 3}}, "ground_state": {"method": "r²SCAN+U", "program": "our DFT code", "energy_above_hull_meV_per_atom": 1, "magnetic_order": "antiferromagnetic"}, "notes_on_the_results": {"notes": ["The remaining notes are on the crystal's structure and ground state.", "The electrons with a U may settle in several states, and this is the lowest that a search found in this cell."]}, "run_times": {"this_property": ["Our DFT code, r²SCAN+U single point with density of states (76 atoms, 3×3×3 k-mesh, 245-point k-mesh for the density of states, spin-polarised): 11 min on 16 vCPUs (AMD EPYC)."]}}